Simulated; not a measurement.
{"formula": "GeSe", "space_group": "Pnma", "property": "barrier to an ion's migration", "of": {"ion": "Se", "charge": -2, "mechanism": "vacancy", "path": "the easiest"}, "method": {"name": "r²SCAN+rVV10 in a supercell, on paths from nudged elastic bands in the learned potential PET-MAD", "program": "The DFT code, with UPET 0.3.1 and ASE 3.30 for the paths", "known_error": "For doubly charged ions in crystals without moments we have compared only four barriers with measurements, which plain r²SCAN missed by 0.1 to 0.3 eV, three of them too low."}, "notes": ["The barrier is the least energy, above the lowest form of one isolated vacancy, at which the hops that were found join into an endless path. The energy to make the vacancy, its binding to other defects, and zero-point motion are left out.", "The potential's own values and the size corrections come from structures that the learned potential PET-MAD relaxed and DFT didn't. The potential was trained on r²SCAN, and has no notion of charge.", "Each energy has its own size correction, for the strain between the defect and its periodic copies, which the potential finds in a cell of 320 atoms. By a sum over point charges, the charge's interaction with its copies makes the barrier too high by about 0.5 eV divided by the static permittivity, which wasn't calculated.", "The search follows a limited number of forms and hops, and can miss a lower path.", "Fixed settings of the search for hops, unless a run says otherwise: BFGS relaxes the defect's forms to 0.015 eV/Å or for 150 steps, whichever comes first. A band starts with 5 to 9 images between its ends, and has springs of 1 eV/Å² and the improved tangent. FIRE moves it to 0.3 eV/Å or for 25 steps, and then, with its top image climbing and looser limits for the others, to 0.04 eV/Å or for 80 steps. A band that passes a resting place is split there. A top image that hasn't settled is then moved on its own, by BFGS. A hop is given up if its ends relax to other places, if over 0.12 eV/Å is left on its top image, or if an atom jumps over 2.2 Å between images. In a larger cell BFGS relaxes each form and saddle to 0.01 eV/Å or for 110 steps, with a saddle kept from moving along its band. Any band still running 120 minutes into the search is stopped, and so is any relaxation at 180 minutes.", "Fixed settings of DFT's correction of a hop: it takes up to 10 quasi-Newton steps, which start from the potential's force constants and move no atom over 0.2 Å. They end once the next is predicted to change the energy by under 0.02 eV, or 0.06 after the last that is allowed, and that change is added. A saddle whose first forces reach 0.15 eV/Å (rms) is also tested by a step off it, if any step is left.", "The remaining notes are on the crystal's structure and ground state.", "A real form can lie above another if it is made at high pressure or temperature. DFT can also misrank two forms, as r²SCAN puts rutile above anatase, and hcp Co above bcc."], "caution": "Some of these results are doubtful; see the notes after them.", "structure": {"cell": {"a": 10.957, "b": 3.798, "c": 4.547}, "sites": [["Ge", "4c", 0.1242, 0.25, 0.1164], ["Se", "4c", 0.3518, 0.25, 0.9896]], "relaxed_in": "r²SCAN+rVV10", "starting_structure": "a measured one from the Crystallography Open Database"}, "values": {"barrier_eV": 0.7, "path_crosses_the_crystal": "in the bc plane", "hops_calculated_in_DFT": [{"between": "two Se sites", "length_Å": 3.71, "saddle_above_the_lowest_form_eV": 0.7}], "neighbours_of_the_moving_ion": {"at_the_limiting_saddle": "3 Ge at 2.53 to 2.76 Å, 1 more Ge at 3.30 Å and 4 Se at 3.40 to 3.84 Å", "nearest_other_atom_there": "Ge at 3.43 Å", "nearest_Ge_there_had_they_not_moved": "2.09 to 2.81 Å", "nearest_Ge_when_it_is_on_its_lattice_site": "3 at 2.56 Å"}, "size_correction_in_the_barrier_eV": 0.03, "by_the_learned_potential_alone": {"barrier_eV": 0.57, "energies_along_the_limiting_hop_without_size_correction_eV": [0.01, 0.22, 0.36, 0.54, 0.28, 0.1, 0.14, 0.22, 0.1, 0.01, 0.07, 0.14, 0.07, 0.01], "limiting_hop_bows_by_Å": 0.2}}, "ground_state": {"method": "r²SCAN+rVV10", "program": "dft", "energy_above_hull_meV_per_atom": 29, "magnetic_order": "none"}, "notes_on_the_results": {"notes": ["The supercell has 64 atoms and repeats every 11.8 Å, with the crystal's lattice held. The vacancy is made by removing Se²⁻, against a uniform background charge, so no polaron goes with it. Se has covalent bonds here, so a real vacancy may take a lower charge.", "The path passes a resting place that DFT didn't calculate, and that the potential, on a structure that it alone relaxed, puts within 0.10 eV of the lowest form. If DFT had it lower than that form, the barrier would be higher by the difference.", "In the potential, and before any correction for the cell's size, the limiting hop has a resting place on the way, 0.54 eV below the saddle.", "On the potential's vacancy and saddle, r²SCAN+rVV10 found forces of 0.09 eV/Å (rms). Relaxing them in r²SCAN+rVV10 moved atoms by up to 0.20 Å. That took 1 step for the vacancy and 1 step for the saddle.", "Joining hops into one network in all three directions takes 1.07 eV without a size correction, by a calculation that rests partly on structures which only the potential relaxed.", "To the potential this lattice is squeezed, with a mean pressure of 0.9 GPa, which can shift its own values.", "In the supercell the potential has 0.54 eV for the saddle that limits its own easiest path, and on the same structures, with no atom moved, a second potential, PET-OMat, has 0.58 eV.", "The remaining notes are on the crystal's structure and ground state.", "The crystal lies 29 meV per atom above another structure of this formula, one from Alexandria in space group R-3m.", "At its size, the gap in r²SCAN+rVV10 is typically 20 to 40% too narrow, by our tests, and can be under half the real one."]}, "run_times": {"this_property": ["The learned potential PET-MAD, relaxations and nudged elastic bands for a vacancy's hops (63 atoms, at least 4 paths, minima and saddles relaxed again with 319 atoms): 3.5 min on 16 vCPUs (AMD EPYC).", "The learned potential PET-MAD, finite-difference Hessian to precondition DFT's steps, 2 runs (63 atoms): 45 s each on 4 vCPUs (AMD EPYC).", "r²SCAN+rVV10 single point, 4 runs (63 atoms, 1 k-point, charged cell): 97 s to 1.9 min each on 4 vCPUs (Intel Xeon), summing to 7.2 min.", "Together these used 91 vCPU-minutes."]}}